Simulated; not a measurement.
{"title": "Selective deposition: the packing of a layer of BuSH [butanethiol] on aminated monoclinic HfO₂(001), with 3.8 bridging NH₂ and 3.8 bridging OH per nm²", "series": [{"series": "Selective deposition: a layer of BuSH [butanethiol] on each surface", "what_changes": "the surface"}, {"series": "Selective deposition: a layer of each inhibitor on aminated monoclinic HfO₂(001), with 3.8 bridging NH₂ and 3.8 bridging OH per nm²", "what_changes": "the inhibitor"}], "layer": "a layer of C₄H₉S from BuSH, held by S–Hf bonds, in place of some of the face's NH₂", "equation": "BuSH + NH₂* → C₄H₉S* + NH₃", "notation": "A star marks what is bound to the surface.", "method": {"slab": "The slab was cut from the bulk crystal, with 4 trilayers, of which the lowest is held. NH₃ was split on it, at places that were sought with the learned potential PET-MAD and ranked in r²SCAN+rVV10. Its back has the same ending, which is held too. For this record DFT relaxed all but the 40 held atoms of the slab's 128 (Hf₃₂N₈H₂₄O₆₄), in a periodic cell of 10.18 by 10.37 Å at 90° (1.06 nm²) that is 32.5 Å high.", "dft": "Plane-wave PAW DFT, with a cutoff of 540 eV (around which the plane waves fade out), the Γ point alone, Gaussian smearing of 0.01 eV and a dipole correction. Each gas is one molecule in a box, at the same cutoff. Structures were converged on r²SCAN+rVV10's own forces, nearly always to 0.04 eV/Å, and to 0.1 unless a doubt says otherwise, by our optimiser, in which a learned potential only chooses the next point. Each energy is then a single point with a search for lower electronic states, magnetic ones included. The values in HSE06-D3(BJ), optB88-vdW, rev-vdW-DF2 and ωB97M-V are such single points on r²SCAN+rVV10's structures, and not those methods' own minima or saddles.", "form": "Its form is the product of a first reaction on the clean face: condensation of its S–H with the face's N–H group.", "search": "Molecules were added one at a time, from 333 starts in all, which the potential PET-MAD (PET-MAD-S 1.6, learned from r²SCAN without spin), with D3(BJ) added, relaxed and ranked. In that search each took the lowest site that was left, and the earlier ones kept theirs, though DFT may have preferred other sites at each coverage. The best were also annealed from 450 K with a second learned potential. At each listed coverage DFT took a few steps from the best few of each search, and relaxed the lowest. A lower packing may exist."}, "known_errors": ["This method's transition states missed our check against measurements: r²SCAN+rVV10 put 18 of 19, mostly of small molecules on silicon and metals, lower against the gas than experiments do, and was off by 0.38 eV on average (76% of their mean size, or 3.7 decades in a rate at 250 °C), and rev-vdW-DF2 by 0.30 eV (59%). A second check judged r²SCAN+rVV10's mean errors by pass marks that we fixed beforehand. Its measurements are mostly of small molecules, and its desorptions mostly of weakly bound ones, near 200 K. The 55 free-energy barriers to desorption from metals were 22% off, mostly too high, which passes, but is no better than guessing one value for all (rev-vdW-DF2 was 30% off, mostly too low, and misses). Without Au and Ag r²SCAN+rVV10's error is 32%, which would miss. The 31 on bare oxides and graphite were 18% off, which passes (rev-vdW-DF2 was 29% off, and misses). The 20 prefactors of desorption were 1.5 decades off, mostly too high, which only just passes, but is no better than guessing one value for all. The 16 free-energy barriers to a first reaction on metals were 26% off, mostly too low, which misses (rev-vdW-DF2 was 26% off, mostly too low, and misses). The 14 free-energy barriers to a layer's decomposition on metals were 51% off, mostly too high, which misses, and is no better than guessing one value for all (rev-vdW-DF2 was 50% off, and misses). The worst was four times too high, in a perfect layer that left its fragments no free site, and 3 more layers gave no value. The 10 chances that a precursor reacts at a collision were 4.2 decades off, too high in 8, which misses, and is no better than guessing one value for all (rev-vdW-DF2 was 4.0 decades off, too high in 8, and misses). About half of those references are our estimates from the dose that saturates a face, whereas the calculation is for its best site. The 12 chances that H₂ or CH₄ reacts at a collision with a metal were 1.6 decades off, too high in 12, which passes (rev-vdW-DF2 was 1.0 decades off, too high in 10, and passes). The 43 full layers' densities were 27% off, which misses. On metals the outcome was right for 42 of 43 molecules that react on heating, and 18 of 27 that leave whole, which misses. Another 5 of its slowest cases hadn't ended. No rate was checked for a precursor of Mo, Ru or Hf, on a native oxide, or for any precursor on a layer.", "Of 30 random early layers that were searched again, twice as hard and from another seed, 28 (nine on conductors) were compared in r²SCAN+rVV10, as the other two had since been given another form. The full layer's count changed in 10 (36%), by one molecule in seven and by two in three, so its density is rough. At the same coverage the mean energy of adding moved by 0.05 eV on average (4% of its mean size), either way. The first molecule's moved by over 0.1 eV in five, and by 0.69 eV (32%) at most.", "Every molecule takes one form, that of the first on the clean face, and counts only if it lies about as close to the face as that. Later reactions, such as further bonds to the face or cross-links, are left out, as are the barriers to adding each molecule. The cell holds a whole number of molecules, so the density comes in steps of 0.95 per nm². A real layer has disorder and gaps that so small a cell can't show.", "Energies are electronic ones, extrapolated to no smearing, with no zero-point, thermal or entropy terms and no spin–orbit coupling. They hold for this slab and coverage, and the slab's size wasn't varied for this case.", "These are calculated steps on ideal slabs, and no forecast of whether or where a film grows, even where the methods agree. A rule that we built on such steps called 22 of 50 published cases of selective deposition rightly (44%), where always saying “no selectivity” gets 25.", "The nitrided HfO₂ slab isn't in its lowest form. The values here count from the slab as it was prepared, unless they say otherwise. We didn't test whether a state has taken a lower form."], "coverages": {"about": "An energy of adding is the equation's, for each molecule that was added since the row before, and is negative where that is favourable. Heights are those of each molecule's top atom above the clean face's four highest heavy atoms. The hidden share and the widest opening (a circle's diameter) are of the molecules' van der Waals spheres, seen from straight above. The spacing is the mean distance to the nearest molecule's foot. Charges are Bader's, for each molecule's largest fragment. All but the energies are r²SCAN+rVV10's.", "in_order": [{"molecules": 0, "per_nm2": 0.0, "protons_on_the_face": {"N–H": 8, "O–H": 4}, "dipole_e_Å": 0.0, "levels_from_the_vacuum_eV": {"highest_filled": -6.01, "lowest_empty": -1.75}}, {"molecules": 1, "per_nm2": 0.9, "energy_of_adding_eV": {"r²SCAN+rVV10": -0.26, "rev-vdW-DF2": -0.2, "optB88-vdW": -0.31, "HSE06-D3(BJ)": -0.44, "ωB97M-V": -0.27}, "bonds_to_the_face": {"S–Hf": {"for_each_molecule": 2.0, "mean_Å": 2.72}}, "heights_Å": [3.8], "spacing_Å": 10.2, "hidden_share": 0.31, "widest_opening_Å": 6.7, "charge_e": -0.6, "protons_on_the_face": {"N–H": 6, "O–H": 4}, "dipole_e_Å": -0.2, "levels_from_the_vacuum_eV": {"highest_filled": -5.74, "lowest_empty": -2.08}}, {"molecules": 2, "per_nm2": 1.9, "bonds_to_the_face": {"S–Hf": {"for_each_molecule": 2.0, "mean_Å": 2.7}}, "heights_Å": [4.5, 4.6], "spacing_Å": 5.2, "hidden_share": 0.6, "widest_opening_Å": 3.6, "charge_e": -0.59, "protons_on_the_face": {"N–H": 4, "O–H": 4}, "dipole_e_Å": -0.28, "levels_from_the_vacuum_eV": {"highest_filled": -5.74, "lowest_empty": -2.23}}, {"molecules": 3, "per_nm2": 2.8, "bonds_to_the_face": {"S–Hf": {"for_each_molecule": 2.0, "mean_Å": 2.7}}, "heights_Å": [4.6, 5.0, 5.0], "spacing_Å": 5.1, "hidden_share": 0.78, "widest_opening_Å": 3.1, "charge_e": -0.58, "protons_on_the_face": {"N–H": 2, "O–H": 4}, "dipole_e_Å": -0.39, "levels_from_the_vacuum_eV": {"highest_filled": -5.92, "lowest_empty": -2.43}}, {"molecules": 4, "per_nm2": 3.8, "is": "the full layer", "bonds_to_the_face": {"S–Hf": {"for_each_molecule": 2.0, "mean_Å": 2.69}}, "heights_Å": [5.0, 5.0, 5.0, 5.0], "spacing_Å": 5.1, "hidden_share": 0.94, "widest_opening_Å": 0.5, "charge_e": -0.57, "protons_on_the_face": {"O–H": 4}, "dipole_e_Å": -0.49, "levels_from_the_vacuum_eV": {"highest_filled": -6.04, "lowest_empty": -2.59}}]}, "full_layer": {"criterion": "By our own criterion the layer is full once further molecules would each gain over 0.5 eV less than the first, on average. That is the least limit that we use.", "molecules": 4, "per_nm2": 3.8, "beyond": "The search saw no open site left of the sort that this form needs.", "count_by_each_method_among_the_listed_coverages": {"r²SCAN+rVV10": 4, "rev-vdW-DF2": 4, "optB88-vdW": 4, "HSE06-D3(BJ)": 4, "ωB97M-V": 4}}, "values": [{"quantity": "the energy of adding the first molecule", "eV": {"r²SCAN+rVV10": -0.26, "rev-vdW-DF2": -0.2, "optB88-vdW": -0.31, "HSE06-D3(BJ)": -0.44, "ωB97M-V": -0.27}, "agreement": "The slab's 5 methods with dispersion agree on the sign, and span 0.24 eV, or 92% of r²SCAN+rVV10's value."}, {"quantity": "the mean energy of adding a molecule, up to the full layer", "eV": {"r²SCAN+rVV10": -0.38, "rev-vdW-DF2": -0.35, "optB88-vdW": -0.48, "HSE06-D3(BJ)": -0.58, "ωB97M-V": -0.43}, "agreement": "The slab's 5 methods with dispersion agree on the sign, and span 0.23 eV, or 61% of r²SCAN+rVV10's value."}], "structure": {"about": "The full layer as r²SCAN+rVV10 relaxed it, in Å, without the hydrogens on carbon. The vacuum lies along +z.", "cell_in_the_plane": [[10.18, 0.0], [0.0, 10.37]], "molecules": ["C 6.71 -2.49 21.75; C 5.89 -3.05 20.59; C 4.97 -1.99 19.99; C 4.18 -2.55 18.83; S 3.00 -1.33 18.16", "C 6.70 2.67 21.76; C 5.88 2.13 20.59; C 4.97 3.19 19.99; C 4.18 2.64 18.83; S 3.00 3.85 18.17", "C 11.79 7.82 21.75; C 10.97 7.29 20.58; C 10.06 8.36 19.99; C 9.27 7.82 18.82; S 8.09 9.04 18.17", "C 11.79 2.63 21.75; C 10.97 2.10 20.58; C 10.06 3.18 20.00; C 9.27 2.63 18.82; S 8.09 3.85 18.17"], "atoms_of_the_face_that_they_are_bonded_to": "Hf 6.76 2.73 15.98; Hf 6.76 7.91 15.98; Hf 1.67 2.73 15.98; Hf 1.67 7.91 15.98; Hf 8.89 0.22 16.25; Hf 3.80 0.22 16.25; Hf 3.80 5.40 16.25; Hf 8.89 5.40 16.25"}, "run_times": ["search for a layer's packing with the learned potential PET-MAD and D3(BJ), 5 runs (142 to 198 atoms): 3 to 335 s each on 32 vCPUs (Intel Xeon).", "r²SCAN+rVV10 relaxation, with the learned potential PET-MAD choosing the steps, 3 runs (128 to 161 atoms): 32 to 368 s each on 16 vCPUs (AMD EPYC, Intel Xeon).", "r²SCAN+rVV10 single point, with a search for lower electronic states, 7 runs (128 to 172 atoms): 136 to 957 s each on 16 vCPUs (AMD EPYC, Intel Xeon).", "anneals by molecular dynamics, and relaxations with a learned potential, and not DFT, 4 runs (139 to 172 atoms): 107 to 127 s each on one shared H100.", "r²SCAN+rVV10 start of a relaxation, with the learned potential PET-MAD choosing the steps, 20 runs (139 to 172 atoms): 50 to 256 s each on 16 vCPUs (AMD EPYC, Intel Xeon).", "r²SCAN+rVV10 relaxation of a molecule in the DFT code, with the learned potential PET-MAD choosing the steps, 2 runs (4 to 15 atoms): 24 to 33 s each on 8 vCPUs (AMD EPYC, Intel Xeon).", "r²SCAN+rVV10 single point of a molecule in the DFT code, with a search for lower electronic states, 2 runs (4 to 15 atoms): 27 to 35 s each on 8 vCPUs (AMD EPYC, Intel Xeon).", "search for a layer's weakest molecule with the learned potential PET-MAD and D3(BJ) (184 atoms): 64 s on 16 vCPUs (AMD EPYC).", "rev-vdW-DF2 single point, with a search for lower electronic states, 6 runs (128 to 172 atoms): 66 to 188 s each on 16 vCPUs (AMD EPYC, Intel Xeon).", "optB88-vdW single point, with a search for lower electronic states, 6 runs (128 to 172 atoms): 50 to 481 s each on 16 vCPUs (AMD EPYC, Intel Xeon).", "HSE06-D3(BJ) single point, with a search for lower electronic states, 6 runs (128 to 172 atoms): 489 to 1,939 s each on 16 vCPUs (AMD EPYC, Intel Xeon).", "ωB97M-V single point, with a search for lower electronic states, 6 runs (128 to 172 atoms): 1,862 to 5,597 s each on 16 vCPUs (AMD EPYC, Intel Xeon).", "rev-vdW-DF2 single point of a molecule in the DFT code, with a search for lower electronic states, 2 runs (4 to 15 atoms): 12 to 24 s each on 8 vCPUs (AMD EPYC, Intel Xeon).", "optB88-vdW single point of a molecule in the DFT code, with a search for lower electronic states, 2 runs (4 to 15 atoms): 12 to 21 s each on 8 vCPUs (AMD EPYC, Intel Xeon).", "HSE06-D3(BJ) single point of a molecule in the DFT code, with a search for lower electronic states, 2 runs (4 to 15 atoms): 12 to 27 s each on 8 vCPUs (AMD EPYC, Intel Xeon).", "ωB97M-V single point of a molecule in the DFT code, with a search for lower electronic states, 2 runs (4 to 15 atoms): 38 to 72 s each on 8 vCPUs (AMD EPYC, Intel Xeon)."]}